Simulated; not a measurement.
{"formula": "Zr4CNS2", "space_group": "P-3m1", "property": "plasma frequency and Fermi velocity", "method": {"name": "r²SCAN", "program": "The DFT code and BoltzTraP2 26.3.1", "known_error": "In our tests on 28 metals, its plasma frequencies missed the measured ones by 13% in the median and were mostly too high, most of all in the magnets Fe and FeSn, at 1.7 and 2.6 times the measured."}, "notes": ["BoltzTraP2 interpolated the bands from 220 irreducible k-points. The sums over the Fermi surface are at 300 K, without spin–orbit coupling. The plasma frequency is Drude's, unscreened. All electrons are taken to have one mean free path λ, which isn't calculated. Correlations that make electrons heavier are left out."], "values": {"plasma_frequency_eV": 4.17, "rms_fermi_velocity_1e5_m_per_s": 5.27, "resistivity_times_mean_free_path_1e-16_ohm_m2": 16.1, "lowest_plasma_frequency_eV": 2.89, "highest_plasma_frequency_eV": 4.68, "resistivity_times_mean_free_path_along_best_axis_1e-16_ohm_m2": 13.0, "resistivity_times_mean_free_path_along_worst_axis_1e-16_ohm_m2": 31.8}, "structure": {"cell": {"a": 3.42, "c": 12.049}, "sites": [["Zr", "2d", "1/3", "2/3", 0.1013], ["Zr", "2d", "1/3", "2/3", 0.4037], ["C", "1a", 0, 0, 0], ["N", "1b", 0, 0, 0.5], ["S", "2d", "1/3", "2/3", 0.7456]], "relaxed_in": "r²SCAN", "starting_structure": "a calculated one from the Open Quantum Materials Database"}, "ground_state": {"method": "r²SCAN", "program": "dft", "energy_above_hull_meV_per_atom": 42, "magnetic_order": "none"}, "notes_on_the_results": {"notes": ["The plasma frequency is 4.68 eV in the ab plane and 2.89 along c, with a root mean square of 4.17. On their own k-mesh, these sums have 0.37 states per eV and atom at the Fermi level.", "The resistivity times λ is 13.0 × 10⁻¹⁶ Ω m² in the ab plane and 31.8 along c, with a harmonic mean of 16.1."]}, "run_times": {"this_property": ["r²SCAN single point with band energies (8 atoms, 450 k-points, bands at 88 k-points): 14 s on 4 vCPUs (AMD EPYC).", "r²SCAN single point with band energies, 2 runs (8 atoms, 450 k-points): 9 s (bands at 220 k-points) and 11 s (bands at 320 k-points) on 16 vCPUs (AMD EPYC).", "BoltzTraP2, band interpolation and Boltzmann transport, 2 runs (8 atoms, 5 bands): 7 s (220 irreducible k-points) and 8 s (88 irreducible k-points) on 4 vCPUs (AMD EPYC).", "Together these used 7.3 vCPU-minutes."]}}